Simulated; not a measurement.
{"material": "amorphous Hf₀.₉Zr₀.₁O₂ on 4H-SiC", "family": "amorphous insulators on GaN and silicon carbide", "design": {"channel": "4H-SiC", "host": "Hf", "guest": "Zr", "share": 0.1, "nitrogen": 0}, "what": "one periodic stack of amorphous Hf₀.₉Zr₀.₁O₂ and 4H-SiC(0001), with two interfaces", "formula": "Hf28Zr3C120H24O74Si120", "method": "Quenched from the melt with the learned potential PET-MAD, and partly relaxed in r²SCAN with the channel's inner planes held. The barriers use this stack's line-up, HSE06 edges for the channel, and dielectric-dependent PBE0 edges for the vibrating glass. The channel is two mirrored halves, whose backs are capped with hydrogen and face each other across a gap.", "check_against_measurements": {"summary": "Barriers for holes were compared with 18 photoemission values from three groups, mostly of simple oxides on GaN. A change of insulator within one group's values was 0.63 eV off, against 1.03 eV for predicting no change, but among the metal oxides alone it was hardly better than predicting no change. Barriers for electrons failed the same check (1.6 eV off, no better than no change), and oxynitrides, the interface's own dipole and the other properties are unchecked.", "properties": {"barrier for holes": {"bar": "missed, with an error in a change of 0.63 eV, where 0.5 was allowed and predicting no change gives 1.03", "least_change_taken_as_resolved": "0.65 eV"}}, "failed": {"barrier for electrons": "an error in a change of 1.63 eV, against a bar of 0.50 and 1.60 for predicting no change"}}, "known_limit": "Against 12 measured cases on GaN and SiC, ten of this method's conduction edges were within about 0.8 eV, as often high as low. MgO's was about 3 eV too low, and that of an oxide of Al and Ti 1.5 eV too high. So a change in the barrier for electrons between insulators was no better than predicting none.", "caveats": ["By our own rule, a cell is partly crystallised if its cations' strongest Bragg peak is over half a perfect crystal's. Glassy ones have 0.15 to 0.4 of it, and some lie between.", "The hybrid's gaps of these glasses can miss those of real films by about 2 eV either way. Silica's is 9.9 eV against a measured 8.9 (Afanas'ev and Stesmans, 2000), and MgO's barriers on GaN are 2.3 eV for holes and 0.1 for electrons, against a measured 1.2 and 2.8 (Supardan and colleagues, 2019)."], "against_photoemission": "This very pair wasn't compared. In the check's HfO₂ on 4H-SiC, the insulator's conduction edge over the channel's valence edge is 0.23 eV above one group's measured value, and the barrier for holes is 0.57 eV above one group's measured value. This design may miss by another amount.", "quench_ps": 13.8, "partly_crystallised": false, "strongest_bragg_peak_of_the_cations": 0.267, "barriers_ev": {"electrons": 1.049, "holes": 1.939}, "r2scan_gap_at_one_k_point_ev": 3.081, "largest_force_left_ev_angstrom": 0.063, "structure_from_learned_potential": {"lattice_angstrom": [[9.228, 5.328, 0.0], [-9.228, 5.328, 0.0], [0.0, 0.0, 43.796]], "sites_fractional": [["Si", 0.9969, 0.5029, 0.6268], ["Si", 0.17, 0.835, 0.6244], ["Si", 0.0015, 0.0025, 0.6243], ["Si", 0.1685, 0.3387, 0.6246], ["Si", 0.3338, 0.6679, 0.6245], ["Si", 0.3348, 0.1672, 0.6257], ["Si", 0.4965, 0.4981, 0.6272], ["Si", 0.6666, 0.8357, 0.6272], ["Si", 0.5006, 0.0005, 0.6254], ["Si", 0.6678, 0.3402, 0.6271], ["Si", 0.8343, 0.6723, 0.6253], ["Si", 0.8346, 0.1695, 0.6259], ["C", 0.1658, 0.6666, 0.6114], ["C", 0.3347, 0.0019, 0.6108], ["C", 0.1688, 0.1704, 0.6114], ["C", 0.3348, 0.5024, 0.611], ["C", 0.5011, 0.8344, 0.6112], ["C", 0.5003, 0.3346, 0.6118], ["C", 0.6642, 0.6673, 0.6127], ["C", 0.8332, 0.0011, 0.6116], ["C", 0.6676, 0.1711, 0.6129], ["C", 0.8327, 0.5034, 0.6114], ["C", 0.0028, 0.8365, 0.6111], ["C", 0.0004, 0.3374, 0.6116], ["Si", 0.1661, 0.6663, 0.5682], ["Si", 0.3336, 0.0005, 0.568], ["Si", 0.1672, 0.1674, 0.5681], ["Si", 0.3339, 0.5004, 0.568], ["Si", 0.5004, 0.8334, 0.5682], ["Si", 0.5004, 0.3337, 0.5685], ["Si", 0.6657, 0.6665, 0.5689], ["Si", 0.8328, 0.9999, 0.5684], ["Si", 0.6668, 0.1679, 0.5689], ["Si", 0.8329, 0.5002, 0.5684], ["Si", 0.0004, 0.8337, 0.568], ["Si", 0.9999, 0.3342, 0.5684], ["C", 0.1667, 0.5, 0.554], ["C", 0.3333, 0.8333, 0.554], ["C", 0.1667, 1.0, 0.554], ["C", 0.3333, 0.3333, 0.554], ["C", 0.5, 0.6667, 0.554], ["C", 0.5, 0.1667, 0.554], ["C", 0.6667, 0.5, 0.554], ["C", 0.8333, 0.8333, 0.554], ["C", 0.6667, 1.0, 0.554], ["C", 0.8333, 0.3333, 0.554], ["C", 0.0, 0.6667, 0.554], ["C", 0.0, 0.1667, 0.554], ["Si", 0.1667, 0.5, 0.5107], ["Si", 0.3333, 0.8333, 0.5107], ["Si", 0.1667, 1.0, 0.5107], ["Si", 0.3333, 0.3333, 0.5107], ["Si", 0.5, 0.6667, 0.5107], ["Si", 0.5, 0.1667, 0.5107], ["Si", 0.6667, 0.5, 0.5107], ["Si", 0.8333, 0.8333, 0.5107], ["Si", 0.6667, 1.0, 0.5107], ["Si", 0.8333, 0.3333, 0.5107], ["Si", 0.0, 0.6667, 0.5107], ["Si", 0.0, 0.1667, 0.5107], ["C", 0.1667, 0.6667, 0.4963], ["C", 0.3333, 0.0, 0.4963], ["C", 0.1667, 0.1667, 0.4963], ["C", 0.3333, 0.5, 0.4963], ["C", 0.5, 0.8333, 0.4963], ["C", 0.5, 0.3333, 0.4963], ["C", 0.6667, 0.6667, 0.4963], ["C", 0.8333, 0.0, 0.4963], ["C", 0.6667, 0.1667, 0.4963], ["C", 0.8333, 0.5, 0.4963], ["C", 0.0, 0.8333, 0.4963], ["C", 0.0, 0.3333, 0.4963], ["Si", 0.1667, 0.6667, 0.4532], ["Si", 0.3333, 0.0, 0.4532], ["Si", 0.1667, 0.1667, 0.4532], ["Si", 0.3333, 0.5, 0.4532], ["Si", 0.5, 0.8333, 0.4532], ["Si", 0.5, 0.3333, 0.4532], ["Si", 0.6667, 0.6667, 0.4532], ["Si", 0.8333, 0.0, 0.4532], ["Si", 0.6667, 0.1667, 0.4532], ["Si", 0.8333, 0.5, 0.4532], ["Si", 0.0, 0.8333, 0.4532], ["Si", 0.0, 0.3333, 0.4532], ["C", 1.0, 0.5, 0.439], ["C", 0.1667, 0.8333, 0.439], ["C", 0.0, 0.0, 0.439], ["C", 0.1667, 0.3333, 0.439], ["C", 0.3333, 0.6667, 0.439], ["C", 0.3333, 0.1667, 0.439], ["C", 0.5, 0.5, 0.439], ["C", 0.6667, 0.8333, 0.439], ["C", 0.5, 1.0, 0.439], ["C", 0.6667, 0.3333, 0.439], ["C", 0.8333, 0.6667, 0.439], ["C", 0.8333, 0.1667, 0.439], ["Si", 1.0, 0.5, 0.3958], ["Si", 0.1667, 0.8333, 0.3958], ["Si", 0.0, 0.0, 0.3958], ["Si", 0.1667, 0.3333, 0.3958], ["Si", 0.3333, 0.6667, 0.3958], ["Si", 0.3333, 0.1667, 0.3958], ["Si", 0.5, 0.5, 0.3958], ["Si", 0.6667, 0.8333, 0.3958], ["Si", 0.5, 1.0, 0.3958], ["Si", 0.6667, 0.3333, 0.3958], ["Si", 0.8333, 0.6667, 0.3958], ["Si", 0.8333, 0.1667, 0.3958], ["C", 0.1667, 0.6667, 0.3814], ["C", 0.3333, 0.0, 0.3814], ["C", 0.1667, 0.1667, 0.3814], ["C", 0.3333, 0.5, 0.3814], ["C", 0.5, 0.8333, 0.3814], ["C", 0.5, 0.3333, 0.3814], ["C", 0.6667, 0.6667, 0.3814], ["C", 0.8333, 0.0, 0.3814], ["C", 0.6667, 0.1667, 0.3814], ["C", 0.8333, 0.5, 0.3814], ["C", 0.0, 0.8333, 0.3814], ["C", 0.0, 0.3333, 0.3814], ["H", 0.1667, 0.6667, 0.3569], ["H", 0.3333, 0.0, 0.3569], ["H", 0.1667, 0.1667, 0.3569], ["H", 0.3333, 0.5, 0.3569], ["H", 0.5, 0.8333, 0.3569], ["H", 0.5, 0.3333, 0.3569], ["H", 0.6667, 0.6667, 0.3569], ["H", 0.8333, 0.0, 0.3569], ["H", 0.6667, 0.1667, 0.3569], ["H", 0.8333, 0.5, 0.3569], ["H", 0.0, 0.8333, 0.3569], ["H", 0.0, 0.3333, 0.3569], ["Si", 0.0038, 0.5059, 0.9998], ["Si", 0.1659, 0.8331, 0.0016], ["Si", 0.9988, 0.0014, 0.0001], ["Si", 0.1685, 0.334, 0.9985], ["Si", 0.3348, 0.6681, 0.0], ["Si", 0.3308, 0.1633, 0.0004], ["Si", 0.4987, 0.4979, 0.9995], ["Si", 0.6672, 0.8327, 0.9991], ["Si", 0.4993, 0.0014, 0.0006], ["Si", 0.6706, 0.3362, 0.0005], ["Si", 0.8312, 0.6682, 0.0006], ["Si", 0.8319, 0.1678, 0.9986], ["C", 0.1682, 0.6681, 0.015], ["C", 0.332, 0.9993, 0.015], ["C", 0.1662, 0.1677, 0.0143], ["C", 0.333, 0.4999, 0.0137], ["C", 0.5013, 0.8346, 0.0138], ["C", 0.5002, 0.3315, 0.0138], ["C", 0.6644, 0.6653, 0.0143], ["C", 0.8327, 0.0018, 0.0138], ["C", 0.6677, 0.1684, 0.0143], ["C", 0.8359, 0.5031, 0.0143], ["C", 0.9989, 0.8346, 0.0144], ["C", 0.0012, 0.3356, 0.0125], ["Si", 0.1669, 0.6667, 0.0578], ["Si", 0.3331, 1.0, 0.0579], ["Si", 0.1665, 0.1671, 0.0574], ["Si", 0.3331, 0.4998, 0.0571], ["Si", 0.5004, 0.8334, 0.0572], ["Si", 0.5, 0.3329, 0.0573], ["Si", 0.666, 0.6663, 0.0574], ["Si", 0.8331, 0.0004, 0.0571], ["Si", 0.6671, 0.167, 0.0574], ["Si", 0.8339, 0.5005, 0.0575], ["Si", 0.9996, 0.8337, 0.0576], ["Si", 0.0004, 0.3337, 0.0567], ["C", 0.1667, 0.5, 0.0717], ["C", 0.3333, 0.8333, 0.0717], ["C", 0.1667, 1.0, 0.0717], ["C", 0.3333, 0.3333, 0.0717], ["C", 0.5, 0.6667, 0.0717], ["C", 0.5, 0.1667, 0.0717], ["C", 0.6667, 0.5, 0.0717], ["C", 0.8333, 0.8333, 0.0717], ["C", 0.6667, 1.0, 0.0717], ["C", 0.8333, 0.3333, 0.0717], ["C", 0.0, 0.6667, 0.0717], ["C", 0.0, 0.1667, 0.0717], ["Si", 0.1667, 0.5, 0.115], ["Si", 0.3333, 0.8333, 0.115], ["Si", 0.1667, 1.0, 0.115], ["Si", 0.3333, 0.3333, 0.115], ["Si", 0.5, 0.6667, 0.115], ["Si", 0.5, 0.1667, 0.115], ["Si", 0.6667, 0.5, 0.115], ["Si", 0.8333, 0.8333, 0.115], ["Si", 0.6667, 1.0, 0.115], ["Si", 0.8333, 0.3333, 0.115], ["Si", 0.0, 0.6667, 0.115], ["Si", 0.0, 0.1667, 0.115], ["C", 0.1667, 0.6667, 0.1294], ["C", 0.3333, 0.0, 0.1294], ["C", 0.1667, 0.1667, 0.1294], ["C", 0.3333, 0.5, 0.1294], ["C", 0.5, 0.8333, 0.1294], ["C", 0.5, 0.3333, 0.1294], ["C", 0.6667, 0.6667, 0.1294], ["C", 0.8333, 0.0, 0.1294], ["C", 0.6667, 0.1667, 0.1294], ["C", 0.8333, 0.5, 0.1294], ["C", 0.0, 0.8333, 0.1294], ["C", 0.0, 0.3333, 0.1294], ["Si", 0.1667, 0.6667, 0.1725], ["Si", 0.3333, 0.0, 0.1725], ["Si", 0.1667, 0.1667, 0.1725], ["Si", 0.3333, 0.5, 0.1725], ["Si", 0.5, 0.8333, 0.1725], ["Si", 0.5, 0.3333, 0.1725], ["Si", 0.6667, 0.6667, 0.1725], ["Si", 0.8333, 0.0, 0.1725], ["Si", 0.6667, 0.1667, 0.1725], ["Si", 0.8333, 0.5, 0.1725], ["Si", 0.0, 0.8333, 0.1725], ["Si", 0.0, 0.3333, 0.1725], ["C", 1.0, 0.5, 0.1867], ["C", 0.1667, 0.8333, 0.1867], ["C", 0.0, 0.0, 0.1867], ["C", 0.1667, 0.3333, 0.1867], ["C", 0.3333, 0.6667, 0.1867], ["C", 0.3333, 0.1667, 0.1867], ["C", 0.5, 0.5, 0.1867], ["C", 0.6667, 0.8333, 0.1867], ["C", 0.5, 1.0, 0.1867], ["C", 0.6667, 0.3333, 0.1867], ["C", 0.8333, 0.6667, 0.1867], ["C", 0.8333, 0.1667, 0.1867], ["Si", 1.0, 0.5, 0.23], ["Si", 0.1667, 0.8333, 0.23], ["Si", 0.0, 0.0, 0.23], ["Si", 0.1667, 0.3333, 0.23], ["Si", 0.3333, 0.6667, 0.23], ["Si", 0.3333, 0.1667, 0.23], ["Si", 0.5, 0.5, 0.23], ["Si", 0.6667, 0.8333, 0.23], ["Si", 0.5, 1.0, 0.23], ["Si", 0.6667, 0.3333, 0.23], ["Si", 0.8333, 0.6667, 0.23], ["Si", 0.8333, 0.1667, 0.23], ["C", 0.1667, 0.6667, 0.2444], ["C", 0.3333, 0.0, 0.2444], ["C", 0.1667, 0.1667, 0.2444], ["C", 0.3333, 0.5, 0.2444], ["C", 0.5, 0.8333, 0.2444], ["C", 0.5, 0.3333, 0.2444], ["C", 0.6667, 0.6667, 0.2444], ["C", 0.8333, 0.0, 0.2444], ["C", 0.6667, 0.1667, 0.2444], ["C", 0.8333, 0.5, 0.2444], ["C", 0.0, 0.8333, 0.2444], ["C", 0.0, 0.3333, 0.2444], ["H", 0.1667, 0.6667, 0.2688], ["H", 0.3333, 0.0, 0.2688], ["H", 0.1667, 0.1667, 0.2688], ["H", 0.3333, 0.5, 0.2688], ["H", 0.5, 0.8333, 0.2688], ["H", 0.5, 0.3333, 0.2688], ["H", 0.6667, 0.6667, 0.2688], ["H", 0.8333, 0.0, 0.2688], ["H", 0.6667, 0.1667, 0.2688], ["H", 0.8333, 0.5, 0.2688], ["H", 0.0, 0.8333, 0.2688], ["H", 0.0, 0.3333, 0.2688], ["O", 0.772, 0.9714, 0.7758], ["Hf", 0.4518, 0.3927, 0.814], ["Hf", 0.1619, 0.7574, 0.8655], ["O", 0.6908, 0.3467, 0.9625], ["Hf", 0.4218, 0.6112, 0.873], ["O", 0.6677, 0.8427, 0.6646], ["O", 0.6106, 0.4702, 0.7801], ["O", 0.0757, 0.0252, 0.7689], ["O", 0.2998, 0.9705, 0.7139], ["Zr", 0.5889, 0.1582, 0.9304], ["O", 0.7792, 0.9807, 0.8343], ["O", 0.7162, 0.5751, 0.9089], ["O", 0.4727, 0.4753, 0.6644], ["O", 0.5229, 0.9327, 0.7236], ["O", 0.474, 0.2457, 0.9124], ["Hf", 0.1966, 0.6866, 0.9333], ["O", 0.2299, 0.8661, 0.9076], ["Hf", 0.4832, 0.3201, 0.6926], ["O", 0.0123, 0.5302, 0.9616], ["O", 0.3701, 0.3908, 0.7222], ["O", 0.4355, 0.1648, 0.7881], ["Hf", 0.4816, 0.0877, 0.827], ["O", 0.2472, 0.852, 0.7669], ["Hf", 0.8272, 0.6312, 0.8229], ["O", 0.4911, 0.9829, 0.6621], ["O", 0.981, 0.5084, 0.6641], ["O", 0.6755, 0.8249, 0.9624], ["O", 0.2897, 0.3575, 0.7847], ["O", 0.2102, 0.6479, 0.7157], ["Hf", 0.9282, 0.4033, 0.87], ["O", 0.163, 0.1565, 0.914], ["Zr", 0.1484, 0.2244, 0.7536], ["O", 0.0126, 0.0099, 0.6622], ["O", 0.865, 0.0291, 0.7181], ["O", 0.3254, 0.4676, 0.837], ["O", 0.0102, 0.5859, 0.9031], ["Hf", 0.6027, 0.4067, 0.8791], ["O", 0.3273, 0.6644, 0.6623], ["O", 0.1102, 0.5603, 0.8467], ["O", 0.7255, 0.7521, 0.7356], ["O", 0.4972, 0.0149, 0.9638], ["Hf", 0.7623, 0.7835, 0.9261], ["Hf", 0.1453, 0.4264, 0.8114], ["O", 0.5691, 0.023, 0.8999], ["Hf", 0.1426, 0.97, 0.9319], ["O", 0.6112, 0.7541, 0.8942], ["Hf", 0.8141, 0.1481, 0.8049], ["Hf", 0.8393, 0.5181, 0.9339], ["O", 0.7441, 0.2688, 0.7842], ["O", 0.34, 0.1645, 0.6634], ["O", 0.7478, 0.3443, 0.9032], ["O", 0.4853, 0.4785, 0.9625], ["Hf", 0.1184, 0.9412, 0.694], ["O", 0.4728, 0.6655, 0.7137], ["Hf", 0.4302, 0.0199, 0.756], ["Hf", 0.5365, 0.567, 0.7453], ["O", 0.1721, 0.324, 0.9604], ["Hf", 0.6991, 0.3727, 0.7544], ["O", 0.992, 0.7559, 0.8477], ["Hf", 0.8828, 0.8575, 0.7674], ["Hf", 0.3544, 0.8396, 0.6921], ["O", 0.5372, 0.9771, 0.793], ["Hf", 0.2756, 0.5071, 0.6975], ["O", 0.1505, 0.1261, 0.7118], ["O", 0.6056, 0.5474, 0.843], ["O", 0.6681, 0.3641, 0.6653], ["O", 0.8451, 0.6875, 0.6624], ["O", 0.7816, 0.4523, 0.8491], ["O", 0.9946, 0.7564, 0.7169], ["O", 0.0986, 0.3411, 0.7197], ["O", 0.8251, 0.6644, 0.9629], ["O", 0.1828, 0.8396, 0.6624], ["Hf", 0.6667, 0.8729, 0.7088], ["O", 0.3147, 0.9184, 0.8436], ["O", 0.9619, 0.8348, 0.9137], ["O", 0.4871, 0.6445, 0.7815], ["O", 0.4281, 0.4472, 0.8951], ["O", 0.6598, 0.492, 0.7166], ["O", 0.9621, 0.2939, 0.8358], ["O", 0.1346, 0.5535, 0.7818], ["O", 0.506, 0.7931, 0.8456], ["Hf", 0.0878, 0.6637, 0.7535], ["O", 0.6721, 0.1371, 0.8451], ["O", 0.1647, 0.8304, 0.9637], ["O", 0.2901, 0.6564, 0.8959], ["O", 0.4627, 0.2601, 0.8454], ["O", 0.8322, 0.1721, 0.9609], ["O", 0.3252, 0.669, 0.9629], ["O", 0.9914, 0.3097, 0.9008], ["O", 0.1698, 0.3482, 0.6625], ["O", 0.892, 0.4771, 0.7329], ["O", 0.9999, 0.0021, 0.9624], ["Hf", 0.6761, 0.9572, 0.8738], ["O", 0.9247, 0.6776, 0.7802], ["Zr", 0.9818, 0.172, 0.9302], ["Hf", 0.6054, 0.8259, 0.8045], ["Hf", 0.0013, 0.1748, 0.6892], ["O", 0.0124, 0.2496, 0.7827], ["O", 0.8294, 0.9953, 0.9072], ["O", 0.5374, 0.2193, 0.7289], ["Hf", 0.8587, 0.5544, 0.6922], ["Hf", 0.351, 0.3261, 0.9332], ["O", 0.3177, 0.1515, 0.9627], ["O", 0.7664, 0.766, 0.8053], ["O", 0.8479, 0.1719, 0.6629]]}, "structure_after_r2scan": {"lattice_angstrom": [[9.228, 5.328, 0.0], [-9.228, 5.328, 0.0], [0.0, 0.0, 43.796]], "sites_fractional": [["Si", 0.9953, 0.5002, 0.6267], ["Si", 0.1676, 0.8328, 0.624], ["Si", 0.9992, 0.0002, 0.6244], ["Si", 0.166, 0.3358, 0.6247], ["Si", 0.3322, 0.6649, 0.6245], ["Si", 0.3325, 0.1644, 0.6255], ["Si", 0.4941, 0.4949, 0.6277], ["Si", 0.6647, 0.8331, 0.627], ["Si", 0.4983, 0.9978, 0.6253], ["Si", 0.6661, 0.3373, 0.6268], ["Si", 0.8333, 0.67, 0.6259], ["Si", 0.8333, 0.1675, 0.6259], ["C", 0.1646, 0.6646, 0.6114], ["C", 0.3329, 0.9996, 0.6106], ["C", 0.1666, 0.168, 0.6115], ["C", 0.3331, 0.4998, 0.6112], ["C", 0.4995, 0.832, 0.6112], ["C", 0.4986, 0.3325, 0.6118], ["C", 0.663, 0.6647, 0.6132], ["C", 0.8314, 0.999, 0.6116], ["C", 0.6659, 0.1686, 0.6129], ["C", 0.8313, 0.5016, 0.6116], ["C", 0.0006, 0.8343, 0.6111], ["C", 0.9988, 0.3353, 0.6115], ["Si", 0.1659, 0.6658, 0.5682], ["Si", 0.3334, 0.0001, 0.568], ["Si", 0.1668, 0.167, 0.5682], ["Si", 0.3337, 0.5, 0.5682], ["Si", 0.5002, 0.8329, 0.5683], ["Si", 0.5001, 0.3334, 0.5686], ["Si", 0.6654, 0.6658, 0.5691], ["Si", 0.8326, 0.9995, 0.5684], ["Si", 0.6665, 0.1674, 0.5689], ["Si", 0.8327, 0.5, 0.5685], ["Si", 1.0, 0.8333, 0.568], ["Si", 0.9997, 0.334, 0.5684], ["C", 0.1667, 0.5, 0.554], ["C", 0.3333, 0.8333, 0.554], ["C", 0.1667, 1.0, 0.554], ["C", 0.3333, 0.3333, 0.554], ["C", 0.5, 0.6667, 0.554], ["C", 0.5, 0.1667, 0.554], ["C", 0.6667, 0.5, 0.554], ["C", 0.8333, 0.8333, 0.554], ["C", 0.6667, 1.0, 0.554], ["C", 0.8333, 0.3333, 0.554], ["C", 0.0, 0.6667, 0.554], ["C", 0.0, 0.1667, 0.554], ["Si", 0.1667, 0.5, 0.5107], ["Si", 0.3333, 0.8333, 0.5107], ["Si", 0.1667, 1.0, 0.5107], ["Si", 0.3333, 0.3333, 0.5107], ["Si", 0.5, 0.6667, 0.5107], ["Si", 0.5, 0.1667, 0.5107], ["Si", 0.6667, 0.5, 0.5107], ["Si", 0.8333, 0.8333, 0.5107], ["Si", 0.6667, 1.0, 0.5107], ["Si", 0.8333, 0.3333, 0.5107], ["Si", 0.0, 0.6667, 0.5107], ["Si", 0.0, 0.1667, 0.5107], ["C", 0.1667, 0.6667, 0.4963], ["C", 0.3333, 0.0, 0.4963], ["C", 0.1667, 0.1667, 0.4963], ["C", 0.3333, 0.5, 0.4963], ["C", 0.5, 0.8333, 0.4963], ["C", 0.5, 0.3333, 0.4963], ["C", 0.6667, 0.6667, 0.4963], ["C", 0.8333, 0.0, 0.4963], ["C", 0.6667, 0.1667, 0.4963], ["C", 0.8333, 0.5, 0.4963], ["C", 0.0, 0.8333, 0.4963], ["C", 0.0, 0.3333, 0.4963], ["Si", 0.1667, 0.6667, 0.4532], ["Si", 0.3333, 0.0, 0.4532], ["Si", 0.1667, 0.1667, 0.4532], ["Si", 0.3333, 0.5, 0.4532], ["Si", 0.5, 0.8333, 0.4532], ["Si", 0.5, 0.3333, 0.4532], ["Si", 0.6667, 0.6667, 0.4532], ["Si", 0.8333, 0.0, 0.4532], ["Si", 0.6667, 0.1667, 0.4532], ["Si", 0.8333, 0.5, 0.4532], ["Si", 0.0, 0.8333, 0.4532], ["Si", 0.0, 0.3333, 0.4532], ["C", 1.0, 0.5, 0.439], ["C", 0.1667, 0.8333, 0.439], ["C", 0.0, 0.0, 0.439], ["C", 0.1667, 0.3333, 0.439], ["C", 0.3333, 0.6667, 0.439], ["C", 0.3333, 0.1667, 0.439], ["C", 0.5, 0.5, 0.439], ["C", 0.6667, 0.8333, 0.439], ["C", 0.5, 1.0, 0.439], ["C", 0.6667, 0.3333, 0.439], ["C", 0.8333, 0.6667, 0.439], ["C", 0.8333, 0.1667, 0.439], ["Si", 1.0, 0.5, 0.3958], ["Si", 0.1667, 0.8333, 0.3958], ["Si", 0.0, 0.0, 0.3958], ["Si", 0.1667, 0.3333, 0.3958], ["Si", 0.3333, 0.6667, 0.3958], ["Si", 0.3333, 0.1667, 0.3958], ["Si", 0.5, 0.5, 0.3958], ["Si", 0.6667, 0.8333, 0.3958], ["Si", 0.5, 1.0, 0.3958], ["Si", 0.6667, 0.3333, 0.3958], ["Si", 0.8333, 0.6667, 0.3958], ["Si", 0.8333, 0.1667, 0.3958], ["C", 0.1667, 0.6667, 0.3814], ["C", 0.3333, 0.0, 0.3814], ["C", 0.1667, 0.1667, 0.3814], ["C", 0.3333, 0.5, 0.3814], ["C", 0.5, 0.8333, 0.3814], ["C", 0.5, 0.3333, 0.3814], ["C", 0.6667, 0.6667, 0.3814], ["C", 0.8333, 0.0, 0.3814], ["C", 0.6667, 0.1667, 0.3814], ["C", 0.8333, 0.5, 0.3814], ["C", 0.0, 0.8333, 0.3814], ["C", 0.0, 0.3333, 0.3814], ["H", 0.1667, 0.6667, 0.3569], ["H", 0.3333, 0.0, 0.3569], ["H", 0.1667, 0.1667, 0.3569], ["H", 0.3333, 0.5, 0.3569], ["H", 0.5, 0.8333, 0.3569], ["H", 0.5, 0.3333, 0.3569], ["H", 0.6667, 0.6667, 0.3569], ["H", 0.8333, 0.0, 0.3569], ["H", 0.6667, 0.1667, 0.3569], ["H", 0.8333, 0.5, 0.3569], ["H", 0.0, 0.8333, 0.3569], ["H", 0.0, 0.3333, 0.3569], ["Si", 0.0044, 0.5048, 0.9999], ["Si", 0.167, 0.832, 0.0017], ["Si", 0.9998, 0.9999, 0.0002], ["Si", 0.1692, 0.3326, 0.9986], ["Si", 0.3353, 0.6669, 0.0001], ["Si", 0.3318, 0.1624, 0.0006], ["Si", 0.499, 0.4968, 0.9995], ["Si", 0.6681, 0.8315, 0.9992], ["Si", 0.4999, 0.0003, 0.0005], ["Si", 0.6713, 0.3351, 0.0004], ["Si", 0.8313, 0.6663, 0.0007], ["Si", 0.8325, 0.1661, 0.9987], ["C", 0.169, 0.6672, 0.015], ["C", 0.3329, 0.9983, 0.0151], ["C", 0.167, 0.1665, 0.0144], ["C", 0.3336, 0.499, 0.0138], ["C", 0.5021, 0.8337, 0.0137], ["C", 0.5012, 0.3308, 0.0138], ["C", 0.6647, 0.6641, 0.0144], ["C", 0.8336, 0.0005, 0.0138], ["C", 0.6683, 0.1673, 0.0142], ["C", 0.8363, 0.5017, 0.0144], ["C", 0.9995, 0.833, 0.0143], ["C", 0.0017, 0.3344, 0.0124], ["Si", 0.167, 0.6665, 0.0578], ["Si", 0.3332, 0.9997, 0.0578], ["Si", 0.1666, 0.1668, 0.0574], ["Si", 0.3332, 0.4996, 0.0571], ["Si", 0.5005, 0.8333, 0.0571], ["Si", 0.5002, 0.3327, 0.0572], ["Si", 0.6659, 0.666, 0.0573], ["Si", 0.8332, 0.0002, 0.0571], ["Si", 0.6671, 0.1667, 0.0573], ["Si", 0.8339, 0.5003, 0.0575], ["Si", 0.9996, 0.8333, 0.0575], ["Si", 0.0004, 0.3335, 0.0567], ["C", 0.1667, 0.5, 0.0717], ["C", 0.3333, 0.8333, 0.0717], ["C", 0.1667, 1.0, 0.0717], ["C", 0.3333, 0.3333, 0.0717], ["C", 0.5, 0.6667, 0.0717], ["C", 0.5, 0.1667, 0.0717], ["C", 0.6667, 0.5, 0.0717], ["C", 0.8333, 0.8333, 0.0717], ["C", 0.6667, 1.0, 0.0717], ["C", 0.8333, 0.3333, 0.0717], ["C", 0.0, 0.6667, 0.0717], ["C", 0.0, 0.1667, 0.0717], ["Si", 0.1667, 0.5, 0.115], ["Si", 0.3333, 0.8333, 0.115], ["Si", 0.1667, 1.0, 0.115], ["Si", 0.3333, 0.3333, 0.115], ["Si", 0.5, 0.6667, 0.115], ["Si", 0.5, 0.1667, 0.115], ["Si", 0.6667, 0.5, 0.115], ["Si", 0.8333, 0.8333, 0.115], ["Si", 0.6667, 1.0, 0.115], ["Si", 0.8333, 0.3333, 0.115], ["Si", 0.0, 0.6667, 0.115], ["Si", 0.0, 0.1667, 0.115], ["C", 0.1667, 0.6667, 0.1294], ["C", 0.3333, 0.0, 0.1294], ["C", 0.1667, 0.1667, 0.1294], ["C", 0.3333, 0.5, 0.1294], ["C", 0.5, 0.8333, 0.1294], ["C", 0.5, 0.3333, 0.1294], ["C", 0.6667, 0.6667, 0.1294], ["C", 0.8333, 0.0, 0.1294], ["C", 0.6667, 0.1667, 0.1294], ["C", 0.8333, 0.5, 0.1294], ["C", 0.0, 0.8333, 0.1294], ["C", 0.0, 0.3333, 0.1294], ["Si", 0.1667, 0.6667, 0.1725], ["Si", 0.3333, 0.0, 0.1725], ["Si", 0.1667, 0.1667, 0.1725], ["Si", 0.3333, 0.5, 0.1725], ["Si", 0.5, 0.8333, 0.1725], ["Si", 0.5, 0.3333, 0.1725], ["Si", 0.6667, 0.6667, 0.1725], ["Si", 0.8333, 0.0, 0.1725], ["Si", 0.6667, 0.1667, 0.1725], ["Si", 0.8333, 0.5, 0.1725], ["Si", 0.0, 0.8333, 0.1725], ["Si", 0.0, 0.3333, 0.1725], ["C", 1.0, 0.5, 0.1867], ["C", 0.1667, 0.8333, 0.1867], ["C", 0.0, 0.0, 0.1867], ["C", 0.1667, 0.3333, 0.1867], ["C", 0.3333, 0.6667, 0.1867], ["C", 0.3333, 0.1667, 0.1867], ["C", 0.5, 0.5, 0.1867], ["C", 0.6667, 0.8333, 0.1867], ["C", 0.5, 1.0, 0.1867], ["C", 0.6667, 0.3333, 0.1867], ["C", 0.8333, 0.6667, 0.1867], ["C", 0.8333, 0.1667, 0.1867], ["Si", 1.0, 0.5, 0.23], ["Si", 0.1667, 0.8333, 0.23], ["Si", 0.0, 0.0, 0.23], ["Si", 0.1667, 0.3333, 0.23], ["Si", 0.3333, 0.6667, 0.23], ["Si", 0.3333, 0.1667, 0.23], ["Si", 0.5, 0.5, 0.23], ["Si", 0.6667, 0.8333, 0.23], ["Si", 0.5, 1.0, 0.23], ["Si", 0.6667, 0.3333, 0.23], ["Si", 0.8333, 0.6667, 0.23], ["Si", 0.8333, 0.1667, 0.23], ["C", 0.1667, 0.6667, 0.2444], ["C", 0.3333, 0.0, 0.2444], ["C", 0.1667, 0.1667, 0.2444], ["C", 0.3333, 0.5, 0.2444], ["C", 0.5, 0.8333, 0.2444], ["C", 0.5, 0.3333, 0.2444], ["C", 0.6667, 0.6667, 0.2444], ["C", 0.8333, 0.0, 0.2444], ["C", 0.6667, 0.1667, 0.2444], ["C", 0.8333, 0.5, 0.2444], ["C", 0.0, 0.8333, 0.2444], ["C", 0.0, 0.3333, 0.2444], ["H", 0.1667, 0.6667, 0.2688], ["H", 0.3333, 0.0, 0.2688], ["H", 0.1667, 0.1667, 0.2688], ["H", 0.3333, 0.5, 0.2688], ["H", 0.5, 0.8333, 0.2688], ["H", 0.5, 0.3333, 0.2688], ["H", 0.6667, 0.6667, 0.2688], ["H", 0.8333, 0.0, 0.2688], ["H", 0.6667, 0.1667, 0.2688], ["H", 0.8333, 0.5, 0.2688], ["H", 0.0, 0.8333, 0.2688], ["H", 0.0, 0.3333, 0.2688], ["O", 0.7761, 0.9611, 0.7764], ["Hf", 0.4636, 0.4115, 0.8144], ["Hf", 0.1767, 0.7593, 0.8653], ["O", 0.6933, 0.3454, 0.9625], ["Hf", 0.4266, 0.6101, 0.8746], ["O", 0.6627, 0.8362, 0.6644], ["O", 0.6152, 0.4582, 0.7796], ["O", 0.0751, 0.0161, 0.7688], ["O", 0.288, 0.9585, 0.7138], ["Zr", 0.5953, 0.1565, 0.9308], ["O", 0.783, 0.9724, 0.8346], ["O", 0.7181, 0.5713, 0.9089], ["O", 0.4679, 0.4688, 0.6651], ["O", 0.5132, 0.9159, 0.7223], ["O", 0.4778, 0.2419, 0.9125], ["Hf", 0.1985, 0.6861, 0.9336], ["O", 0.2357, 0.8666, 0.9074], ["Hf", 0.4793, 0.3071, 0.6925], ["O", 0.0134, 0.5294, 0.9618], ["O", 0.3687, 0.3758, 0.7235], ["O", 0.4449, 0.1525, 0.7842], ["Hf", 0.4907, 0.0878, 0.8247], ["O", 0.2402, 0.8355, 0.7666], ["Hf", 0.8401, 0.6321, 0.8244], ["O", 0.4854, 0.9793, 0.662], ["O", 0.9791, 0.5033, 0.664], ["O", 0.6772, 0.8234, 0.9625], ["O", 0.2892, 0.3449, 0.7869], ["O", 0.2081, 0.6379, 0.7152], ["Hf", 0.9364, 0.404, 0.8702], ["O", 0.1652, 0.1536, 0.9143], ["Zr", 0.1525, 0.2174, 0.7541], ["O", 0.0071, 0.0048, 0.6623], ["O", 0.8512, 0.0267, 0.7175], ["O", 0.3317, 0.4727, 0.838], ["O", 0.0155, 0.5841, 0.9032], ["Hf", 0.6062, 0.4023, 0.879], ["O", 0.3266, 0.6588, 0.6624], ["O", 0.1168, 0.5586, 0.8464], ["O", 0.7265, 0.7458, 0.7359], ["O", 0.498, 0.013, 0.9636], ["Hf", 0.7656, 0.7795, 0.927], ["Hf", 0.1498, 0.42, 0.812], ["O", 0.5789, 0.0239, 0.9], ["Hf", 0.147, 0.9679, 0.9317], ["O", 0.6137, 0.7512, 0.8955], ["Hf", 0.8228, 0.1402, 0.8053], ["Hf", 0.8424, 0.5163, 0.9338], ["O", 0.7423, 0.2517, 0.7845], ["O", 0.3363, 0.1591, 0.6631], ["O", 0.753, 0.3431, 0.9033], ["O", 0.486, 0.4765, 0.9624], ["Hf", 0.1055, 0.9271, 0.6942], ["O", 0.4713, 0.6512, 0.7151], ["Hf", 0.4237, 0.9987, 0.755], ["Hf", 0.542, 0.5557, 0.7451], ["O", 0.1727, 0.3211, 0.9605], ["Hf", 0.6887, 0.348, 0.7544], ["O", 0.0046, 0.7577, 0.8489], ["Hf", 0.8866, 0.844, 0.7679], ["Hf", 0.3452, 0.8323, 0.6906], ["O", 0.531, 0.9563, 0.7921], ["Hf", 0.2766, 0.4985, 0.6974], ["O", 0.1384, 0.1117, 0.7121], ["O", 0.617, 0.5532, 0.8448], ["O", 0.6659, 0.3596, 0.6651], ["O", 0.8469, 0.6836, 0.6632], ["O", 0.7888, 0.4497, 0.8494], ["O", 0.9878, 0.7435, 0.7179], ["O", 0.1019, 0.3344, 0.7203], ["O", 0.8241, 0.6602, 0.9631], ["O", 0.1765, 0.8344, 0.662], ["Hf", 0.6609, 0.8612, 0.7086], ["O", 0.3262, 0.9221, 0.8431], ["O", 0.9653, 0.827, 0.915], ["O", 0.499, 0.6236, 0.7847], ["O", 0.4303, 0.4419, 0.8951], ["O", 0.655, 0.4796, 0.717], ["O", 0.9673, 0.2897, 0.8364], ["O", 0.1382, 0.5426, 0.7815], ["O", 0.5118, 0.7877, 0.8463], ["Hf", 0.0844, 0.6468, 0.7532], ["O", 0.6749, 0.1278, 0.8442], ["O", 0.1669, 0.8294, 0.9638], ["O", 0.2935, 0.6574, 0.896], ["O", 0.4764, 0.266, 0.8424], ["O", 0.8327, 0.1684, 0.9609], ["O", 0.3257, 0.6664, 0.963], ["O", 0.994, 0.3068, 0.9015], ["O", 0.1656, 0.342, 0.6626], ["O", 0.8836, 0.4629, 0.7332], ["O", 0.0018, 0.9995, 0.9625], ["Hf", 0.6807, 0.9526, 0.8741], ["O", 0.9325, 0.6718, 0.7815], ["Zr", 0.9844, 0.1679, 0.9307], ["Hf", 0.6101, 0.8178, 0.8052], ["Hf", 0.9963, 0.1688, 0.6897], ["O", 0.0175, 0.243, 0.7831], ["O", 0.8354, 0.9903, 0.9073], ["O", 0.5365, 0.2025, 0.7262], ["Hf", 0.8526, 0.542, 0.6923], ["Hf", 0.3536, 0.3223, 0.9334], ["O", 0.32, 0.1501, 0.9629], ["O", 0.7752, 0.7609, 0.8063], ["O", 0.8475, 0.1703, 0.6627]]}, "definitions": "The barrier for holes is the channel's valence edge less the insulator's, and that for electrons is the insulator's conduction edge less the channel's. By our own rule, the glass's valence edge passes over one filled level for every 20 anions, which in oxides usually puts it 0.2 to 0.7 eV under the highest, and with nitrogen can put it further. Its conduction edge passes over up to as many empty levels that are spread over fewer than ten atoms.", "run_times": ["r²SCAN and HSE06 on the channel's crystal (8 atoms): 8 s on 16 vCPUs (Intel Xeon).", "melt, quench and vibrations of the glass with PET-MAD, 6 runs (99 atoms): 1,699 to 2,197 s each on 4 vCPUs (AMD EPYC).", "r²SCAN relaxation of the glass in the DFT code, 6 runs (99 atoms): 256 to 1,039 s each on 16 vCPUs (AMD EPYC, Intel Xeon).", "levels of the glass in the DFT code, once with HSE06 and twice with dielectric-dependent PBE0, 6 runs (99 atoms): 452 to 1,726 s each on 16 vCPUs (AMD EPYC, Intel Xeon).", "melt and quench of the insulator on the channel with PET-MAD, 10 runs (273 atoms): 716 to 1,701 s each on 16 vCPUs (AMD EPYC, Intel Xeon).", "r²SCAN relaxation of the stack in the DFT code, 10 runs (369 atoms): 267 to 666 s each on 16 vCPUs (AMD EPYC, Intel Xeon)."]}